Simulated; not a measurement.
{"series": "dissociative adsorption, as the site's atoms change (reaction: Si₃H₈(g) → SiH(SiH₃)₂* + H*; crystal: Si; face: (001)-2×1; cover of the other sites: none; site: neighbouring atoms of two dimers in one row)", "what_changes": "the site's atoms", "about": "These values are gathered from the members' own records, and the series may have further members that aren't given here. A pair of members is compared in the methods that have both. The methods disagree on it if two put it in opposite orders, each by more than any stated margin, and it's otherwise too close to tell if one is within that margin. Signs are counted likewise. A percentage is null where the mean size is within the margin. Agreement between methods doesn't show that they're right.", "quantities": [{"quantity": "the barrier from the lowest earlier minimum on the surface to the saddle, in eV", "methods_and_checks": ["Plane-wave PAW DFT on slabs in the DFT code, with no zero-point terms. A learned potential proposed the structures, r²SCAN+rVV10 converged them, and any other method is a single point on those. This sort of step missed our check against measurements. Against 3 measured activation energies of hydrides' and HCl's sticking on Si(001) and Ge(001), with zero-point terms added and the lowest of our mechanisms for each, r²SCAN+rVV10 was off by 0.33 eV on average (98% of their mean size), and too low in each. On the same structures the error was 0.26 eV (77%) in HSE06-D3(BJ), 0.21 eV (62%) in rev-vdW-DF2, 0.19 eV (57%) in RPBE. An apparent activation energy of sticking is only a rough measure of the saddle's energy from the gas. RPBE has no dispersion term, so can put a state that dispersion binds, as it does a large adsorbed molecule, far too high. The methods' agreement is therefore also counted without it."], "members": [{"member": "at neighbouring atoms of two dimers in one row (bare Ge and bare Ge)", "note": "Its own record lists a doubt.", "r²SCAN+rVV10": 0.54, "HSE06-D3(BJ)": 0.61, "rev-vdW-DF2": 0.52, "RPBE": 0.56}, {"member": "at neighbouring atoms of two dimers in one row (bare Si and bare Ge)", "note": "Its own record lists a doubt.", "r²SCAN+rVV10": 0.48, "HSE06-D3(BJ)": 0.57, "rev-vdW-DF2": 0.49, "RPBE": 0.36}, {"member": "at neighbouring atoms of two dimers in one row (bare Si and bare Si)", "note": "Its own record lists a doubt.", "r²SCAN+rVV10": 0.42, "HSE06-D3(BJ)": 0.52, "rev-vdW-DF2": 0.39, "RPBE": 0.22}], "agreement": {"margin": 0.03, "all methods but RPBE": {"on_each_member's_sign": {"agree": 3, "disagree": 0}, "on_each_pair's_order": {"agree": 2, "disagree": 0, "too_close_to_tell": 1}}, "all methods": {"on_each_member's_sign": {"agree": 3, "disagree": 0}, "on_each_pair's_order": {"agree": 2, "disagree": 0, "too_close_to_tell": 1}}, "HSE06-D3(BJ) against r²SCAN+rVV10": {"on_each_member's_sign": {"agree": 3, "disagree": 0}, "on_each_pair's_order": {"agree": 3, "disagree": 0}, "mean_difference": 0.0867, "mean_absolute_difference_as_percent_of_the_mean_size": 18.1, "mean_absolute_difference_in_changes_between_members_as_percent_of_their_mean_size": 25.0}, "rev-vdW-DF2 against r²SCAN+rVV10": {"on_each_member's_sign": {"agree": 3, "disagree": 0}, "on_each_pair's_order": {"agree": 2, "disagree": 0, "too_close_to_tell": 1}, "mean_difference": -0.0133, "mean_absolute_difference_as_percent_of_the_mean_size": 4.2, "mean_absolute_difference_in_changes_between_members_as_percent_of_their_mean_size": 33.3}, "RPBE against r²SCAN+rVV10": {"on_each_member's_sign": {"agree": 3, "disagree": 0}, "on_each_pair's_order": {"agree": 3, "disagree": 0}, "mean_difference": -0.1, "mean_absolute_difference_as_percent_of_the_mean_size": 23.6, "mean_absolute_difference_in_changes_between_members_as_percent_of_their_mean_size": 183.3}}}, {"quantity": "the largest rise on the whole way from the reactants to the products, any desorption included, in eV", "methods_and_checks": ["Plane-wave PAW DFT on slabs in the DFT code, with no zero-point terms. A learned potential proposed the structures, r²SCAN+rVV10 converged them, and any other method is a single point on those. This sort of step missed our check against measurements. Against 3 measured activation energies of hydrides' and HCl's sticking on Si(001) and Ge(001), with zero-point terms added and the lowest of our mechanisms for each, r²SCAN+rVV10 was off by 0.33 eV on average (98% of their mean size), and too low in each. On the same structures the error was 0.26 eV (77%) in HSE06-D3(BJ), 0.21 eV (62%) in rev-vdW-DF2, 0.19 eV (57%) in RPBE. An apparent activation energy of sticking is only a rough measure of the saddle's energy from the gas. RPBE has no dispersion term, so can put a state that dispersion binds, as it does a large adsorbed molecule, far too high. The methods' agreement is therefore also counted without it."], "members": [{"member": "at neighbouring atoms of two dimers in one row (bare Ge and bare Ge)", "note": "Its own record lists a doubt.", "r²SCAN+rVV10": 0.54, "HSE06-D3(BJ)": 0.61, "rev-vdW-DF2": 0.52, "RPBE": 0.79}, {"member": "at neighbouring atoms of two dimers in one row (bare Si and bare Ge)", "note": "Its own record lists a doubt.", "r²SCAN+rVV10": 0.48, "HSE06-D3(BJ)": 0.57, "rev-vdW-DF2": 0.49, "RPBE": 0.57}, {"member": "at neighbouring atoms of two dimers in one row (bare Si and bare Si)", "note": "Its own record lists a doubt.", "r²SCAN+rVV10": 0.42, "HSE06-D3(BJ)": 0.52, "rev-vdW-DF2": 0.39, "RPBE": 0.37}], "agreement": {"margin": 0.03, "all methods but RPBE": {"on_each_member's_sign": {"agree": 3, "disagree": 0}, "on_each_pair's_order": {"agree": 2, "disagree": 0, "too_close_to_tell": 1}}, "all methods": {"on_each_member's_sign": {"agree": 3, "disagree": 0}, "on_each_pair's_order": {"agree": 2, "disagree": 0, "too_close_to_tell": 1}}, "HSE06-D3(BJ) against r²SCAN+rVV10": {"on_each_member's_sign": {"agree": 3, "disagree": 0}, "on_each_pair's_order": {"agree": 3, "disagree": 0}, "mean_difference": 0.0867, "mean_absolute_difference_as_percent_of_the_mean_size": 18.1, "mean_absolute_difference_in_changes_between_members_as_percent_of_their_mean_size": 25.0}, "rev-vdW-DF2 against r²SCAN+rVV10": {"on_each_member's_sign": {"agree": 3, "disagree": 0}, "on_each_pair's_order": {"agree": 2, "disagree": 0, "too_close_to_tell": 1}, "mean_difference": -0.0133, "mean_absolute_difference_as_percent_of_the_mean_size": 4.2, "mean_absolute_difference_in_changes_between_members_as_percent_of_their_mean_size": 33.3}, "RPBE against r²SCAN+rVV10": {"on_each_member's_sign": {"agree": 3, "disagree": 0}, "on_each_pair's_order": {"agree": 3, "disagree": 0}, "mean_difference": 0.0967, "mean_absolute_difference_as_percent_of_the_mean_size": 27.1, "mean_absolute_difference_in_changes_between_members_as_percent_of_their_mean_size": 250.0}}}, {"quantity": "the saddle's energy from the gas, in eV", "methods_and_checks": ["Plane-wave PAW DFT on slabs in the DFT code, with no zero-point terms. A learned potential proposed the structures, r²SCAN+rVV10 converged them, and any other method is a single point on those. This sort of step missed our check against measurements. Against 3 measured activation energies of hydrides' and HCl's sticking on Si(001) and Ge(001), with zero-point terms added and the lowest of our mechanisms for each, r²SCAN+rVV10 was off by 0.33 eV on average (98% of their mean size), and too low in each. On the same structures the error was 0.26 eV (77%) in HSE06-D3(BJ), 0.21 eV (62%) in rev-vdW-DF2, 0.19 eV (57%) in RPBE. An apparent activation energy of sticking is only a rough measure of the saddle's energy from the gas. RPBE has no dispersion term, so can put a state that dispersion binds, as it does a large adsorbed molecule, far too high. The methods' agreement is therefore also counted without it."], "members": [{"member": "at neighbouring atoms of two dimers in one row (bare Ge and bare Ge)", "note": "Its own record lists a doubt.", "r²SCAN+rVV10": -0.17, "HSE06-D3(BJ)": -0.36, "rev-vdW-DF2": -0.15, "RPBE": 0.79}, {"member": "at neighbouring atoms of two dimers in one row (bare Si and bare Ge)", "note": "Its own record lists a doubt.", "r²SCAN+rVV10": -0.28, "HSE06-D3(BJ)": -0.45, "rev-vdW-DF2": -0.27, "RPBE": 0.57}, {"member": "at neighbouring atoms of two dimers in one row (bare Si and bare Si)", "note": "Its own record lists a doubt.", "r²SCAN+rVV10": -0.33, "HSE06-D3(BJ)": -0.49, "rev-vdW-DF2": -0.34, "RPBE": 0.37}], "agreement": {"margin": 0.03, "all methods but RPBE": {"on_each_member's_sign": {"agree": 3, "disagree": 0}, "on_each_pair's_order": {"agree": 3, "disagree": 0}}, "all methods": {"on_each_member's_sign": {"agree": 0, "disagree": 3}, "on_each_pair's_order": {"agree": 3, "disagree": 0}}, "HSE06-D3(BJ) against r²SCAN+rVV10": {"on_each_member's_sign": {"agree": 3, "disagree": 0}, "on_each_pair's_order": {"agree": 3, "disagree": 0}, "mean_difference": -0.173, "mean_absolute_difference_as_percent_of_the_mean_size": 66.7, "mean_absolute_difference_in_changes_between_members_as_percent_of_their_mean_size": 18.8}, "rev-vdW-DF2 against r²SCAN+rVV10": {"on_each_member's_sign": {"agree": 3, "disagree": 0}, "on_each_pair's_order": {"agree": 3, "disagree": 0}, "mean_difference": 0.00667, "mean_absolute_difference_as_percent_of_the_mean_size": 5.1, "mean_absolute_difference_in_changes_between_members_as_percent_of_their_mean_size": 18.8}, "RPBE against r²SCAN+rVV10": {"on_each_member's_sign": {"agree": 0, "disagree": 3}, "on_each_pair's_order": {"agree": 3, "disagree": 0}, "mean_difference": 0.837, "mean_absolute_difference_as_percent_of_the_mean_size": 321.8, "mean_absolute_difference_in_changes_between_members_as_percent_of_their_mean_size": 162.5}}}, {"quantity": "the adsorption energy, in eV", "methods_and_checks": ["Plane-wave PAW DFT on slabs in the DFT code, with no zero-point terms. A learned potential proposed the structures, r²SCAN+rVV10 converged them, and any other method is a single point on those. This sort of step missed our check against measurements. Against 3 measured activation energies of hydrides' and HCl's sticking on Si(001) and Ge(001), with zero-point terms added and the lowest of our mechanisms for each, r²SCAN+rVV10 was off by 0.33 eV on average (98% of their mean size), and too low in each. On the same structures the error was 0.26 eV (77%) in HSE06-D3(BJ), 0.21 eV (62%) in rev-vdW-DF2, 0.19 eV (57%) in RPBE. An apparent activation energy of sticking is only a rough measure of the saddle's energy from the gas. RPBE has no dispersion term, so can put a state that dispersion binds, as it does a large adsorbed molecule, far too high. The methods' agreement is therefore also counted without it."], "members": [{"member": "at neighbouring atoms of two dimers in one row (bare Ge and bare Ge)", "note": "Its own record lists a doubt.", "r²SCAN+rVV10": -0.71, "HSE06-D3(BJ)": -0.96, "rev-vdW-DF2": -0.67, "RPBE": 0.22}, {"member": "at neighbouring atoms of two dimers in one row (bare Si and bare Ge)", "note": "Its own record lists a doubt.", "r²SCAN+rVV10": -0.76, "HSE06-D3(BJ)": -1.03, "rev-vdW-DF2": -0.76, "RPBE": 0.21}, {"member": "at neighbouring atoms of two dimers in one row (bare Si and bare Si)", "note": "Its own record lists a doubt.", "r²SCAN+rVV10": -0.75, "HSE06-D3(BJ)": -1.01, "rev-vdW-DF2": -0.73, "RPBE": 0.14}], "agreement": {"margin": 0.03, "all methods but RPBE": {"on_each_member's_sign": {"agree": 3, "disagree": 0}, "on_each_pair's_order": {"agree": 2, "disagree": 0, "too_close_to_tell": 1}}, "all methods": {"on_each_member's_sign": {"agree": 0, "disagree": 3}, "on_each_pair's_order": {"agree": 1, "disagree": 0, "too_close_to_tell": 2}}, "HSE06-D3(BJ) against r²SCAN+rVV10": {"on_each_member's_sign": {"agree": 3, "disagree": 0}, "on_each_pair's_order": {"agree": 2, "disagree": 0, "too_close_to_tell": 1}, "mean_difference": -0.26, "mean_absolute_difference_as_percent_of_the_mean_size": 35.1, "mean_absolute_difference_in_changes_between_members_as_percent_of_their_mean_size": 40.0}, "rev-vdW-DF2 against r²SCAN+rVV10": {"on_each_member's_sign": {"agree": 3, "disagree": 0}, "on_each_pair's_order": {"agree": 2, "disagree": 0, "too_close_to_tell": 1}, "mean_difference": 0.02, "mean_absolute_difference_as_percent_of_the_mean_size": 2.7, "mean_absolute_difference_in_changes_between_members_as_percent_of_their_mean_size": 80.0}, "RPBE against r²SCAN+rVV10": {"on_each_member's_sign": {"agree": 0, "disagree": 3}, "on_each_pair's_order": {"agree": 1, "disagree": 0, "too_close_to_tell": 2}, "mean_difference": 0.93, "mean_absolute_difference_as_percent_of_the_mean_size": 125.7, "mean_absolute_difference_in_changes_between_members_as_percent_of_their_mean_size": 160.0}}}, {"quantity": "the reaction energy, in eV", "methods_and_checks": ["Plane-wave PAW DFT on slabs in the DFT code, with no zero-point terms. A learned potential proposed the structures, r²SCAN+rVV10 converged them, and any other method is a single point on those. This sort of step missed our check against measurements. Against 3 measured activation energies of hydrides' and HCl's sticking on Si(001) and Ge(001), with zero-point terms added and the lowest of our mechanisms for each, r²SCAN+rVV10 was off by 0.33 eV on average (98% of their mean size), and too low in each. On the same structures the error was 0.26 eV (77%) in HSE06-D3(BJ), 0.21 eV (62%) in rev-vdW-DF2, 0.19 eV (57%) in RPBE. An apparent activation energy of sticking is only a rough measure of the saddle's energy from the gas. RPBE has no dispersion term, so can put a state that dispersion binds, as it does a large adsorbed molecule, far too high. The methods' agreement is therefore also counted without it."], "members": [{"member": "at neighbouring atoms of two dimers in one row (bare Ge and bare Ge)", "note": "Its own record lists a doubt. In RPBE another of its products lies lower.", "r²SCAN+rVV10": -2.09, "HSE06-D3(BJ)": -2.34, "rev-vdW-DF2": -1.6, "RPBE": -0.52}, {"member": "at neighbouring atoms of two dimers in one row (bare Si and bare Ge)", "note": "Its own record lists a doubt.", "r²SCAN+rVV10": -2.37, "HSE06-D3(BJ)": -2.55, "rev-vdW-DF2": -1.91, "RPBE": -0.94}, {"member": "at neighbouring atoms of two dimers in one row (bare Si and bare Si)", "note": "Its own record lists a doubt. In RPBE another of its products lies lower.", "r²SCAN+rVV10": -2.71, "HSE06-D3(BJ)": -2.94, "rev-vdW-DF2": -2.31, "RPBE": -1.25}], "agreement": {"margin": 0.03, "all methods but RPBE": {"on_each_member's_sign": {"agree": 3, "disagree": 0}, "on_each_pair's_order": {"agree": 3, "disagree": 0}}, "all methods": {"on_each_member's_sign": {"agree": 3, "disagree": 0}, "on_each_pair's_order": {"agree": 3, "disagree": 0}}, "HSE06-D3(BJ) against r²SCAN+rVV10": {"on_each_member's_sign": {"agree": 3, "disagree": 0}, "on_each_pair's_order": {"agree": 3, "disagree": 0}, "mean_difference": -0.22, "mean_absolute_difference_as_percent_of_the_mean_size": 9.2, "mean_absolute_difference_in_changes_between_members_as_percent_of_their_mean_size": 11.3}, "rev-vdW-DF2 against r²SCAN+rVV10": {"on_each_member's_sign": {"agree": 3, "disagree": 0}, "on_each_pair's_order": {"agree": 3, "disagree": 0}, "mean_difference": 0.45, "mean_absolute_difference_as_percent_of_the_mean_size": 18.8, "mean_absolute_difference_in_changes_between_members_as_percent_of_their_mean_size": 14.5}, "RPBE against r²SCAN+rVV10": {"on_each_member's_sign": {"agree": 3, "disagree": 0}, "on_each_pair's_order": {"agree": 3, "disagree": 0}, "mean_difference": 1.49, "mean_absolute_difference_as_percent_of_the_mean_size": 62.2, "mean_absolute_difference_in_changes_between_members_as_percent_of_their_mean_size": 22.6}}}]}